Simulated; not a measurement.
{"step": "Ru(Me-amd)2(CO)2* + O* → Ru(Me-amd)(CO)2* + CH3NC(CH3)(O)NCH3*", "abbreviations": {"Me-amd": "N,N'-dimethylacetamidinate, C4H9N2"}, "face": "Ru(10-11)", "about": "Part of a network of reactions for the thermal atomic layer deposition of Ru on itself. The slab was cut from the crystal at rev-vdW-DF2's lattice (a = 2.711, c = 4.276 Å), and is 6.5 Å thick, with its lowest 50% of atoms held. In rev-vdW-DF2 its surface energy is 10% above that of the lowest face that was tried, (0001). In rev-vdW-DF2's tests of this slab with Cl, CO and an adatom, a finer k-mesh than the energies' moved an energy of adsorption by up to 0.02 eV (1.0%), a wider cell (where the site was the same) by 0.008 eV (0.4%), and more held layers by 0.09 eV (4.8%), where the percentages are of those energies' mean size.", "method": "Plane-wave PAW DFT in our DFT code. rev-vdW-DF2 made the structures and vibrations, from starts that learned potentials proposed, and r²SCAN+rVV10, optB88-vdW and RPBE are single points on those structures. optB88-vdW is close kin to rev-vdW-DF2, so their agreement shows little, and RPBE has no dispersion, so it binds large fragments too weakly. A star marks what is adsorbed. Each fragment is alone in its cell on a clean face, where a film that grows is crowded and rough. Energies are electronic, with no zero-point energy unless they say so. The slab is Ru96, with its lowest 48 atoms held, in a cell of 1.59 nm² by 25 Å, with a dipole correction. Its k-mesh is 2×2 shifted for structures and 2×2 shifted for energies, which are extrapolated from a Gaussian smearing of 0.2 eV. Each energy had a search for lower electronic states. rev-vdW-DF2's also tested for a magnet, and the other methods have spin only where it found one. Wavenumbers are with the slab held still, so by the reduced mass the stretch of a bond to one of its atoms is too low, by up to about half where that atom is much the lighter. Reactants and products are each at their lowest found, and apart, from runs that aren't among those timed here. For a metal complex that any cycle doses, a whole silane, H2, O2, O3 and N2O, that is only among the forms in which it lands from the gas. Atoms count as bonded within 1.22 times the sum of their covalent radii plus 0.1 Å, and hollows of different stacking aren't told apart.", "search": "The learned potential PET-MAD began 64 scans, and refined the lowest. Another learned potential climbed from 32 copies of the lowest tops. DFT tried 2 of the lowest paths, and a lower one may exist. Moves between sites and conformers are taken to be faster than the step. One calculator jumped between all these structures, which is the likely cause of any warning on its trajectory's energy.", "known_errors": ["Against 15 barriers of small molecules on Ru, Rh, Ir and NiAl, derived from measurements (three are those of functionals that match molecular beams, one of them RPBE), the mean absolute error was 0.41 eV (46% of the mean size) in rev-vdW-DF2, 0.50 (55%) in r²SCAN+rVV10, 0.35 (39%) in optB88-vdW and 0.16 (18%) in RPBE. On average rev-vdW-DF2 put the 7 from the gas 0.56 eV (77%) too low, the 5 splittings on the surface 0.29 eV (31%) too low and the 3 recombinations 0.28 eV (22%) too high. In rev-vdW-DF2, 29 differences between them of over 0.2 eV (0.87 on average) were 58% off, and 86% had the right sign. So rev-vdW-DF2 missed our pass mark (0.2 eV and 25%, with differences under 50% off and 85% right in sign). RPBE met it. Trends between faces are barely tested. No measured case had a halogen, a precursor or a large ligand, or was on Mo or a silicide.", "In all 26 whole reactions that were checked against tabulated enthalpies (of metal halides, carbonyls and RuO₄), all four methods put the way from the gaseous precursor to the film too far uphill, by a mean 1.6 to 1.9 eV a molecule (47% to 57% of the mean size). Their spread doesn't show this error, and how it's shared among the steps is unknown.", "A random 162 steps were searched again on PET-MAD alone, about three times as hard and from another seed. In rev-vdW-DF2 its top was over 0.1 eV lower (about 14% of a typical barrier) in 24, and that much higher in 11. Only 10 of the lower ones were converged saddles that lead to the products, and those were at most 0.5 eV lower.", "As a test of the program alone, VASP made r²SCAN+rVV10 single points on the same structures for 1099 steps of smaller fragments without spin. Its barriers differed from our DFT code's by a mean 0.004 eV (0.6% of their mean size), and by at most 0.03."], "outcome": "The top is a saddle that was converged on DFT's forces, with a negative curvature along its mode. DFT relaxations from its two sides gave the structures before and after it. Those could stop at 0.05 eV/Å, so either may be a shelf and no true minimum. It's the highest point of a path of several stages, not all of which DFT followed.", "top_above_the_reactants_eV": {"rev-vdW-DF2": 1.82, "r²SCAN+rVV10": 1.8, "optB88-vdW": 1.8, "RPBE": 1.81, "range": "0.02 eV, 1% of their mean size (0.02 eV without RPBE)"}, "reaction_energy_eV": {"rev-vdW-DF2": -0.01, "r²SCAN+rVV10": -0.04, "optB88-vdW": 0.06, "RPBE": -0.22, "range": "0.28 eV, of values near zero (0.10 eV without RPBE)", "signs": "differ"}, "rates": {"about": "By transition-state theory, at kT/h over the highest in free energy of the top and the two sides, with no tunnelling, diffusion or count of equivalent paths. Where two fragments meet, a constant is per site, and is to be multiplied by both coverages. The adsorbate's atoms vibrate harmonically on a rigid slab, with imaginary modes and those under 50 cm⁻¹ raised to that, which understates the entropy of what is loosely bound.", "°C": [200, 300, 400], "forward": {"rev-vdW-DF2_zero_point_change_to_the_top_eV": 0.01, "rev-vdW-DF2_prefactor_over_the_top_at_300_°C_per_s": "1.7e+12", "log10_rate_constant_per_s": {"rev-vdW-DF2": [-7.3, -3.9, -1.5], "r²SCAN+rVV10": [-7.1, -3.8, -1.4], "optB88-vdW": [-7.1, -3.7, -1.4], "RPBE": [-7.2, -3.8, -1.4], "range": [0.2, 0.2, 0.1], "range_without_RPBE": [0.2, 0.2, 0.1]}}, "backward": {"rev-vdW-DF2_zero_point_change_to_the_top_eV": 0.0, "rev-vdW-DF2_prefactor_over_the_top_at_300_°C_per_s": "4.1e+12", "log10_rate_constant_per_s": {"rev-vdW-DF2": [-6.9, -3.5, -1.1], "r²SCAN+rVV10": [-7.1, -3.6, -1.2], "optB88-vdW": [-5.9, -2.7, -0.4], "RPBE": [-9.0, -5.2, -2.6], "range": [3.1, 2.5, 2.2], "range_without_RPBE": [1.2, 0.9, 0.8]}}}, "in_rev-vdW-DF2": {"apart": {"Ru(Me-amd)2(CO)2*": "Ru to 4 Ru; N to 1 Ru (×3); C to 1 Ru (×2); N to 2 Ru", "O*": "O to 3 Ru", "Ru(Me-amd)(CO)2*": "Ru to 4 Ru; N to 1 Ru (×2); C to 1 Ru (×3)", "CH3NC(CH3)(O)NCH3*": "N to 2 Ru (×2); O to 2 Ru"}, "along_the_path": {"before": {"eV_against_the_top_on_the_structures_mesh": -0.84, "parting_Ru1–N6_Å": 2.11, "forming_C7–O36_Å": 1.44, "bonded": "Ru to 4 Ru; N to 1 Ru (×3); N to 2 Ru; C to 1 Ru; O to 2 Ru"}, "top": {"eV_against_the_top_on_the_structures_mesh": 0.0, "parting_Ru1–N6_Å": 2.84, "forming_C7–O36_Å": 1.46, "bonded": "Ru to 4 Ru; N to 2 Ru (×2); N to 1 Ru (×2); C to 1 Ru; O to 1 Ru; O to 2 Ru"}, "after": {"eV_against_the_top_on_the_structures_mesh": -0.13, "parting_Ru1–N6_Å": 3.26, "forming_C7–O36_Å": 1.47, "bonded": "Ru to 4 Ru; H to 1 Ru; N to 2 Ru (×2); N to 1 Ru (×2); C to 1 Ru; O to 1 Ru; O to 2 Ru"}}, "at_the_top": {"bonds_to_the_slab_Å": {"Ru1–Ru(s)": [2.73, 2.74, 2.83, 2.88], "N6–Ru(s)": [2.12, 2.44], "N12–Ru(s)": [2.09, 2.14], "N21–Ru(s)": [2.15], "N27–Ru(s)": [2.09], "C34–Ru(s)": [2.02], "O35–Ru(s)": [2.38], "O36–Ru(s)": [2.09, 2.12]}, "own_bonds_Å": {"C2–N6": 1.47, "N6–C7": 1.48, "C7–C8": 1.52, "C7–N12": 1.49, "N12–C13": 1.47, "C17–N21": 1.46, "N21–C22": 1.31, "C22–C23": 1.51, "Ru1–N27": 2.12, "C22–N27": 1.41, "N27–C28": 1.49, "Ru1–C32": 1.86, "C32–O33": 1.17, "Ru1–C34": 1.94, "C34–O35": 1.23, "C7–O36": 1.46}, "bader_charge_e": -1.72, "bader_charges_e": {"Ru1": 0.58, "C2": 0.28, "N6": -0.94, "C7": 0.96, "C8": 0.02, "N12": -0.95, "C13": 0.32, "C17": 0.3, "N21": -1.1, "C22": 0.94, "C23": 0.02, "N27": -0.98, "C28": 0.28, "C32": 0.79, "O33": -1.14, "C34": 0.55, "O35": -1.11, "O36": -0.92}, "work_function_eV": {"clean": 5.2, "with_it": 4.12}, "d_band_centre_of_the_bonded_atoms_when_clean_eV": -1.38, "largest_move_of_a_slab_atom_Å": 0.18, "wavenumbers_cm-1": "208i 57 68 80 89 99 101 114 130 135 138 174 177 182 190 217 221 225 225 247 249 253 273 276 291 304 322 352 357 359 364 395 399 425 436 442 445 457 467 495 521 540 566 568 583 615 636 720 747 789 815 933 982 999 1002 1030 1050 1055 1064 1067 1071 1073 1080 1088 1112 1115 1124 1195 1231 1338 1343 1351 1358 1376 1378 1389 1398 1407 1410 1415 1419 1427 1432 1436 1453 1461 1464 1486 1516 1861 2624 2716 2885 2904 2913 2944 2947 2952 2963 2977 2980 2985 2989 3012 3021 3055 3066 3068", "structure_Å": "Ru1 0.00 0.00 1.90; C2 3.46 0.68 2.45; H3 3.74 -0.29 1.94; H4 4.38 1.27 2.61; H5 3.07 0.35 3.43; N6 2.46 1.39 1.65; C7 2.08 2.71 2.20; C8 2.33 2.89 3.68; H9 2.12 3.93 3.96; H10 3.40 2.71 3.89; H11 1.73 2.21 4.30; N12 0.73 3.11 1.72; C13 -0.11 3.79 2.73; H14 0.38 4.70 3.13; H15 -1.03 4.12 2.23; H16 -0.37 3.11 3.55; C17 -3.65 3.44 2.60; H18 -3.82 3.31 3.67; H19 -4.65 3.55 2.13; H20 -3.09 4.38 2.42; N21 -2.98 2.31 1.96; C22 -2.58 1.31 2.72; C23 -2.65 1.34 4.22; H24 -1.98 0.59 4.65; H25 -2.33 2.32 4.62; H26 -3.67 1.15 4.58; N27 -2.11 0.12 2.12; C28 -2.70 -1.09 2.77; H29 -2.38 -1.97 2.19; H30 -2.34 -1.23 3.80; H31 -3.80 -1.02 2.77; C32 0.50 0.00 3.70; O33 0.74 -0.06 4.84; C34 0.41 -1.88 1.65; O35 0.72 -2.96 2.16; O36 2.94 3.67 1.51; Ru(s) 1.83 0.53 -0.18; Ru(s) 0.09 -1.60 -0.32; Ru(s) -0.19 2.21 0.07; Ru(s) -1.99 0.06 0.04; Ru(s) 3.58 2.57 -0.18; Ru(s) 1.49 4.35 0.16; Ru(s) -2.82 2.54 -0.16; Ru(s) 0.93 -4.10 0.07"}}, "notes": ["Whatever has over nine atoms other than H is in a wider cell than the rest. Each energy is taken against its own cell's clean slab."], "run_times": ["a search for a fragment's poses with the learned potential PET-MAD (131 atoms): 1,609 s on 16 vCPUs (AMD EPYC).", "a search for a step's saddles with the learned potential PET-MAD (132 atoms): 4,674 s on 16 vCPUs (AMD EPYC).", "rev-vdW-DF2 search for a saddle and its ends in our DFT code, with the learned potential PET-MAD choosing the steps (132 atoms): 4,299 s on 16 vCPUs (Intel Xeon).", "rev-vdW-DF2 relaxation of a slab in our DFT code (96 atoms): 107 s on 16 vCPUs (Intel Xeon).", "rev-vdW-DF2 single point on a slab in our DFT code, with a search for lower electronic states, 3 runs (96 to 132 atoms): 45 to 1,107 s each on 16 vCPUs (AMD EPYC, Intel Xeon).", "r²SCAN+rVV10 single point on a slab in our DFT code, with a search for lower electronic states, 2 runs (96 to 132 atoms): 290 to 422 s each on 16 vCPUs (AMD EPYC, Intel Xeon).", "optB88-vdW single point on a slab in our DFT code, with a search for lower electronic states, 2 runs (96 to 132 atoms): 58 to 166 s each on 16 vCPUs (AMD EPYC, Intel Xeon).", "RPBE single point on a slab in our DFT code, with a search for lower electronic states, 2 runs (96 to 132 atoms): 39 to 100 s each on 16 vCPUs (AMD EPYC, Intel Xeon).", "searches for saddles and their ends with a learned potential, and not DFT (132 atoms): 31 s on one shared H100.", "rev-vdW-DF2 force constants of an adsorbate by finite differences in our DFT code, 6 runs (132 atoms): 1,909 to 4,641 s each on 16 vCPUs (AMD EPYC, Intel Xeon)."]}